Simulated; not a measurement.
{"formula": "TbBr3", "space_group": "P6_3/mmc", "property": "effective masses", "method": {"name": "r²SCAN+rVV10 without spin–orbit coupling or phonons, as the bare bands' conductivity masses, averaged over each edge's carriers at 300 K", "program": "Our DFT code and BoltzTraP2 26.3.1", "known_error": "We have no test with 4f electrons in the core, and in our tests against HSE06 with spin–orbit coupling, r²SCAN's mean masses were 8% off for the electrons of 12 semiconductors and 13% off for the holes of nine, which were mostly too light."}, "notes": ["A carrier's mass is the harmonic mean over directions.", "The distance to the next band is the least at one k-point, among the states within 0.1 eV of the edge.", "Real 4f levels, which are left out, can lie within the gap, and then take the place of a band edge.", "The remaining notes are on the crystal's structure and ground state.", "Tb is calculated as trivalent, with its 4f electrons held in the core, so their moment and levels are left out. Its PAW file is pslibrary's, regenerated with an added f projector that was set by agreement with VASP.", "The gap in r²SCAN+rVV10 is usually too narrow, but the 4f levels that are left out, above all Pr's and Tb's, can really lie inside a wide gap, and make the real one narrower still."], "values": {"electron_mass_mₑ": 0.76, "electron_masses_by_direction_mₑ": {"in the ab plane": 1.5, "along c": 0.39}, "electron_density_of_states_mass_mₑ": 0.89, "effective_density_of_conduction_states_at_300_K_per_cm3": 2.1e+19, "conduction_bottom_at": "Γ", "distance_to_the_next_conduction_band_eV": 0.34, "hole_mass_mₑ": 1.3, "hole_masses_by_direction_mₑ": {"in the ab plane": 0.9, "along c": 9.1}, "hole_density_of_states_mass_mₑ": 2.0, "effective_density_of_valence_states_at_300_K_per_cm3": 7.2e+19, "valence_top_at": "Γ", "distance_to_the_next_valence_band_eV": 0.36}, "structure": {"cell": {"a": 9.625, "c": 3.748}, "sites": [["Tb", "2c", "1/3", "2/3", 0.25], ["Br", "6h", 0.7931, 0.5862, 0.25]], "relaxed_in": "r²SCAN+rVV10", "starting_structure": "a calculated one from the Materials Project"}, "ground_state": {"method": "r²SCAN+rVV10", "program": "our DFT code", "energy_above_hull_meV_per_atom": 106, "magnetic_order_without_4f_moments": "none"}, "notes_on_the_results": {"notes": ["The remaining notes are on the crystal's structure and ground state.", "The crystal lies 106 meV per atom above another structure of this formula, one built by analogy with a form of SmBr₃, in space group Cmcm."]}, "run_times": {"this_property": ["Our DFT code, r²SCAN+rVV10 single point with band energies (8 atoms, 54 k-points, bands at 30 k-points): 16 s on 4 vCPUs (Intel Xeon).", "Our DFT code, r²SCAN+rVV10 single point with band energies, 4 runs (8 atoms, 54 k-points): from 4 s (bands at 152 k-points) to 9 s (bands at 127 k-points) on 16 vCPUs, summing to 24 s.", "BoltzTraP2, band interpolation and Boltzmann transport (8 atoms, 4 bands, 281 irreducible k-points): 3 s on 4 vCPUs (AMD EPYC).", "Together these used 7.7 vCPU-minutes."]}}